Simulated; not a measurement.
{"formula": "UMo6S8", "space_group": "R-3", "property": "plasma frequency and Fermi velocity", "method": {"name": "r²SCAN", "program": "The DFT code and BoltzTraP2 26.3.1", "known_error": "In our tests on 28 metals, its plasma frequencies missed the measured ones by 13% in the median and were mostly too high, most of all in the magnets Fe and FeSn, at 1.7 and 2.6 times the measured."}, "notes": ["BoltzTraP2 interpolated the bands from 342 irreducible k-points. The sums over the Fermi surface are at 300 K, without spin–orbit coupling. The plasma frequency is Drude's, unscreened. All electrons are taken to have one mean free path λ, which isn't calculated. Correlations that make electrons heavier are left out.", "In reality an actinide's 5f bands are much changed by spin–orbit coupling and by correlation, which are left out, so these figures are only a rough guide wherever those bands reach the Fermi level.", "These are the figures of the magnetic order that is given, and can change much with that order.", "The remaining notes are on the crystal's structure and ground state.", "A partly filled 5f shell has several states in r²SCAN, and a calculation can end in one that is up to 0.1 eV per atom above the lowest, with another gap and another ranking of the magnetic orders. In our tests, r²SCAN's volumes for metals with moments on uranium ran from 4% too small to 7% too large.", "r²SCAN can give a metal moments that are too large, or that the real one lacks, and can choose the wrong order."], "caution": "The crystal's structure or ground state is in some doubt; see the notes after the results.", "structure": {"cell": {"a": 9.127, "c": 11.418}, "sites": [["U", "3a", 0, 0, 0], ["Mo", "18f", 0.0172, 0.1753, 0.4034], ["S", "6c", 0, 0, 0.2408], ["S", "18f", 0.0019, 0.6232, 0.7492]], "relaxed_in": "r²SCAN", "starting_structure": "a calculated one from the Materials Project"}, "values": {"plasma_frequency_eV": 1.27, "rms_fermi_velocity_1e5_m_per_s": 1.63, "resistivity_times_mean_free_path_1e-16_ohm_m2": 55.4, "lowest_plasma_frequency_eV": 0.93, "highest_plasma_frequency_eV": 1.77, "resistivity_times_mean_free_path_along_best_axis_1e-16_ohm_m2": 31.4, "resistivity_times_mean_free_path_along_worst_axis_1e-16_ohm_m2": 89.5, "spin_polarisation_of_current_percent": 67}, "ground_state": {"method": "r²SCAN", "program": "dft", "energy_above_hull_meV_per_atom": 0, "magnetic_order": "ferromagnetic", "kind_of_order_is_decided_in_this_method": false}, "notes_on_the_results": {"notes": ["The plasma frequency is 0.93 eV in the ab plane and 1.77 along c, with a root mean square of 1.27.", "The resistivity times λ is 89.5 × 10⁻¹⁶ Ω m² in the ab plane and 31.4 along c, with a harmonic mean of 55.4.", "The mean plasma frequency is 1.16 eV for the majority spin and 0.51 eV for the minority spin, which add in squares. In these sums the two spins have 0.30 and 0.13 states per eV and atom, with root-mean-square velocities of 1.79 and 1.19 × 10⁵ m/s. With one relaxation time, the current's spin polarisation is 67%, in favour of the majority spin.", "The remaining notes are on the crystal's structure and ground state.", "The ground state's moments on uranium are the spins alone, without the orbital moments that spin–orbit coupling brings. The real moments on uranium, and their order, may be quite different, and in many such metals they vanish.", "The magnetic order is undecided, since the lowest states are too close to rank with confidence.", "The ground state's Fermi level lies about 0.4 eV below a gap of about 0.7 eV, with 1 hole between them for every 15 atoms. DFT can miss strong correlation in the 5f bands of uranium, so the real states at the Fermi level may be quite different."]}, "run_times": {"this_property": ["r²SCAN single point with band energies, 5 runs (15 atoms, 432 k-points, spin-polarised): from 3.6 min (bands at 148 k-points) to 4.2 min (bands at 320 k-points) on 16 vCPUs (AMD EPYC), summing to 19 min.", "BoltzTraP2, band interpolation and Boltzmann transport, 3 runs (15 atoms, 7 bands): from 4 s (46 irreducible k-points) to 5 s (342 irreducible k-points) on 4 vCPUs (AMD EPYC), summing to 14 s.", "Together these used 5.1 vCPU-hours."]}}